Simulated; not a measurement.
{"formula": "ZrPt3", "space_group": "Pm-3m", "property": "pair of antisites", "of": {"defect": "Pt and Zr on each other's sites", "charge": 0}, "method": {"name": "r²SCAN supercell, relaxed in a fixed cell", "program": "dft", "known_error": "It wasn't checked against measurement; in our tests larger cells changed it by up to 0.52 eV, and may change it by more where the two atoms aren't neighbours or leave their sites."}, "notes": ["The values leave out spin–orbit coupling.", "The remaining notes are on the crystal's structure and ground state.", "A real form can lie above another if it is made at high pressure or temperature. DFT can also misrank two forms, as r²SCAN puts rutile above anatase, and hcp Co above bcc."], "caution": "The crystal's structure or ground state is in some doubt; see the notes after the results.", "structure": {"cell": {"a": 4.022}, "sites": [["Zr", "1a", 0, 0, 0], ["Pt", "3c", 0, 0.5, 0.5]], "relaxed_in": "r²SCAN", "starting_structure": "a measured one from the Crystallography Open Database"}, "values": {"energy_to_exchange_two_nearby_atoms_eV": null}, "ground_state": {"method": "r²SCAN", "program": "dft", "energy_above_hull_meV_per_atom": 14, "magnetic_order": "none"}, "notes_on_the_results": {"notes": ["Its energy isn't settled. It seems to shift the Fermi level of so small a supercell, which can make its energy far too high. In a supercell of 48 atoms that repeats every 9.9 Å, the calculation gave 3.54 eV for the exchange of Pt–Zr (2.84 Å). A lone swap's energy in this crystal may be very different, so nothing here counts as a value. A learned potential (PET-OMat) gave DFT its first guess.", "The remaining notes are on the crystal's structure and ground state.", "The crystal lies 14 meV per atom above another structure of this formula, one from the Materials Project in space group P6_3/mmc."]}, "run_times": {"this_property": ["The learned potential PET-OMat, relaxations of a supercell with an antisite pair (48 atoms, 1 defect position): 24 s on 16 vCPUs (AMD EPYC).", "r²SCAN relaxation in a fixed cell, 2 runs (48 atoms, 3×3×3 k-mesh): 87 s (4 steps) and 1.7 min (5 steps) on 16 vCPUs (Intel Xeon).", "r²SCAN single point, 3 runs (48 atoms): from 3.0 min (3×3×3 k-mesh, spin-polarised) to 9.5 min (192 k-points) on 16 vCPUs (Intel Xeon), summing to 16 min.", "r²SCAN single point, 2 runs (4 atoms): 6 s (324 k-points) and 21 s (2,304 k-points) on 4 vCPUs (Intel Xeon 6975P-C).", "Together these used 5.2 vCPU-hours.", "Its runs, timed or not, include those on the perfect crystal."]}}